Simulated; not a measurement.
{"formula": "Sc5TiCo6", "space_group": "Cmmm", "property": "magnetic ground state among collinear orders", "method": {"name": "r²SCAN", "program": "dft", "known_error": "On metals of V to Ni other than oxides and halides in our tests, it told rightly whether a magnet has a net moment or is an antiferromagnet in 82 of 96, made strong magnets' net moments 14% too large on average, and gave moments to 13 of 22 that have no magnetic order. Its competing phases and elements may have used any of our builds. Put on one zero, their energies agreed within 0.13 meV per atom in nine of ten, but about one magnetic run in fifty ended in another state."}, "notes": ["The moments are spins alone, and a site's is that within a sphere whose radius is about 0.4 of its atom's shortest bond.", "A label such as Sc1 counts that element's sites, in the structure's order.", "The polarisation is averaged over about 0.1 eV.", "Moments that are too large can reverse the polarisation's sign, as they do in iron.", "r²SCAN puts the magnetic metals Cr, Fe and Co too low in energy beside many of their compounds, so one that has been made can seem unstable, most of all where that element is among its competing phases.", "In our tests r²SCAN made most magnetic metals' net moments too large, a few by over half. A weak moment can be several times too large, and even a large one may not be real."], "caution": "Some of these results are doubtful; see the notes after them.", "structure": {"cell": {"a": 4.398, "b": 13.204, "c": 6.227}, "sites": [["Sc", "2a", 0, 0, 0], ["Sc", "4i", 0, 0.3329, 0], ["Sc", "4j", 0, 0.3335, 0.5], ["Ti", "2d", 0, 0, 0.5], ["Co", "4l", 0, 0.5, 0.2631], ["Co", "8n", 0, 0.1613, 0.2566]], "relaxed_in": "r²SCAN", "starting_structure": "a calculated one from the Alexandria database"}, "values": {"magnetic_order": "ferrimagnetic", "kind_of_order_is_decided_in_this_method": true, "net_moment_μB_per_formula_unit": 1.85, "magnetisation_T": 0.12, "site_moments_μB": {"Sc1": -0.33, "Sc2": -0.35, "Sc3": -0.32, "Ti": -0.7, "Co1": 1.18, "Co2": 1.16}, "spin_polarisation_at_fermi_level_percent": 38, "list_of_orders": [{"order": "the ground state's order (spins opposed in all of the Co2–Ti pairs at 2.61 Å, none of the Co1–Co1 pairs at 2.95 Å, none of the Co1–Co2 pairs at 3.06 Å, none of the Co2–Co2 pairs at 3.20 Å and none at 3.21 Å)", "energy_meV_per_magnetic_atom": 0}, {"order": "spins opposed in all of the Co1–Co1 pairs at 2.95 Å, none of the Co1–Co2 pairs at 3.06 Å, all of the Co2–Co2 pairs at 3.20 Å and none at 3.21 Å (no moment on Ti)", "energy_meV_per_magnetic_atom": 21}, {"order": "spins opposed in all of the Co1–Co1 pairs at 2.95 Å, none of the Co1–Co2 pairs at 3.06 Å, none of the Co2–Co2 pairs at 3.20 Å and none at 3.21 Å (no moment on Ti)", "energy_meV_per_magnetic_atom": 24}]}, "ground_state": {"method": "r²SCAN", "program": "dft", "energy_above_hull_meV_per_atom": 7}, "notes_on_the_results": {"notes": ["By their coarse meshes of k-points, the list's energies can be several meV off.", "Spins are opposed in all of the Co2–Ti pairs at 2.61 Å and in all of the Co1–Ti pairs at 2.65 Å.", "This is the lowest state found from 40 collinear starts. The list's distances and energies, per Ti or Co atom, are from rougher runs with fewer k-points, on the structure relaxed from parallel spins. Some spins of a parallel start turned over by themselves, so there is no relaxed parallel state to compare with. The list leaves out further states, from +28 up."]}}